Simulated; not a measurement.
{"formula": "SrCaIr2Si2", "space_group": "P4mm", "property": "optical response and colour of a metal", "method": {"name": "r²SCAN", "program": "dft", "known_error": "In our tests on 21 metals, its reflectance near 633 nm missed the measured one by 4 percentage points in the median, but by 19 to 28 in copper, TiN and AuAl₂, and in an earlier test by 38 in VN."}, "notes": ["The spectrum is that of independent particles, without local fields or spin–orbit coupling. The free electrons' damping isn't calculated, but taken as 0.1 eV. The transitions between bands are smeared by 0.1 eV, and their lifetimes, which would smooth peaks and dips, are left out.", "A reflectance is a flat surface's at normal incidence, and the colour is that of its mirror reflection in daylight. They and ε are means over polarisations. The film is free-standing and has that mean ε, and the sunlight is AM1.5G. The sphere is far smaller than the wavelength, and a value for a range is a mean over photon energy. The dip is the lowest clear local minimum from 390 to 750 nm, and its place is only rough.", "The lowest plasmon is taken as the first energy at which ε₁ rises through zero with an ε₂ under 2, or under 5 if that zero is sharp. The strongest peak of energy loss can lie far higher. Over 8 eV ε₁ often grazes zero, so the plasmon can be many eV wide, and another zero could have counted. Its energy hasn't been tested against measurement."], "values": {"unscreened_plasma_energy_of_free_electrons_eV": 3.67, "least_unscreened_plasma_energy_over_polarisations_eV": 3.33, "polarisation_of_plasmon_and_onset": "along c", "lowest_plasmon_eV": 13.78, "interband_onset_eV": null, "reflectance_percent": {"450 nm": 33, "550 nm": 43, "633 nm": 46, "650 nm": 47}, "permittivity_at_633_nm": {"ε1": 1.1, "ε2": 13}, "dip_in_reflectance": {"wavelength_nm": 410, "reflectance_percent": 30}, "interband_ε2": {"0.5 eV": 18, "0.75 eV": 11, "1 eV": 11, "1.25 eV": 13, "1.5 eV": 13, "2 eV": 12, "3 eV": 7.2, "5 eV": 5.6}, "colour_CIELAB": {"L*": 71, "a*": -1, "b*": 11, "C*": 12}, "sunlight_absorbed_by_an_opaque_piece_percent": 54, "daylight_through_a_10_nm_film_percent": 38, "width_of_hyperbolic_range_eV": 0.0, "absorption_of_a_small_sphere_in_water_um2_per_um3": {"400 to 700 nm": 22, "700 to 1350 nm": 8.1}, "mean_interband_ε2_from_800_to_2500_nm": 13}, "structure": {"cell": {"a": 4.095, "c": 7.885}, "sites": [["Sr", "1a", 0, 0, 0], ["Ca", "1b", 0.5, 0.5, 0.3656], ["Ir", "2c", 0.5, 0, 0.6637], ["Si", "1a", 0, 0, 0.5027], ["Si", "1b", 0.5, 0.5, 0.822]], "relaxed_in": "r²SCAN", "starting_structure": "a calculated one from the Open Quantum Materials Database"}, "ground_state": {"method": "r²SCAN", "program": "dft", "energy_above_hull_meV_per_atom": 29, "magnetic_order": "none"}, "notes_on_the_results": {"notes": ["The free electrons' plasma energy is 3.67 eV (3.3 across c and 4.3 along c). The plasmon is given for light polarised along c, where the crystal conducts best. That polarisation's ε₁ first rises through zero at 2.51 eV, but with an ε₂ of 3.9 that is too damped to count as a plasmon. With such a loss a zero counts only if its width is under a fifth of its energy, and this one's width is 1.08 eV. The lowest zero that is sharp, or has little loss, is the plasmon at 13.78 eV.", "Up to 8 eV, the mean ε₂ of the transitions between bands has a local peak of 16 at 1.7 eV. For light polarised along c, the ε₂ of the transitions between bands is already over 1 at 0.3 eV, the lowest energy that is looked at, so no onset is given. A clear window, in which it stays under 1 just above the plasmon, is looked for only where the plasmon lies under 5 eV.", "At 633 nm, by axis, ε is 2.7 + 16i across c and −2.1 + 7.5i along c. Depending on the polarisation, it reflects 47% across c and 44% along c, a contrast of 2 points by the unrounded values.", "Between 0.5 and 5 eV, a small sphere of it in water absorbs with its most prominent peak at 2.72 eV, where its cross-section for each volume is 26 μm² per μm³ and ε is 0.71 + 3.6i for the polarisation that absorbs most. By 5 eV that cross-section has risen further, to 67. The sphere's plasmon needs ε₁ near −3.5 and a small ε₂.", "From 0.76 eV to 2.50 eV, ε₁ is negative for one polarisation and positive for another, and that is the widest of several such stretches. But to count as hyperbolic it has to be larger in size than ε₂ in both, and no such range is 0.05 eV wide. Within that stretch it comes nearest at 1.14 eV, where ε is 8.8 + 14i across c and −6.1 + 9.4i along c."]}, "run_times": {"this_property": ["r²SCAN single point with independent-particle optics (6 atoms, 432 k-points, 90 bands, k·p interpolation between the k-points): 55 s on 4 vCPUs (AMD EPYC)."]}}